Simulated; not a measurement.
{"material": "monolayer HfS₂ on Os(0001)", "family": "contacts to monolayer semiconductors", "design": {"channel": "HfS2", "contact": "Os", "face": null}, "system": "monolayer HfS₂ on Os(0001)", "channel": "HfS₂", "contact": "Os", "contact_structure": "hcp", "contact_face": "(0001)", "method": "One unstrained sheet on a slab of the contact, relaxed in r²SCAN+rVV10 by our DFT code, with 0.1 eV of Gaussian smearing, from a structure that the learned potential PET-MAD had chosen and relaxed. The free sheet's HSE06 band edges, with spin–orbit shifts from r²SCAN in VASP, are placed by the electrostatic potential at the sheet's innermost atoms. The values are the cells' weighted mean.", "check_against_measurements": {"summary": "Against published spectra of 18 monolayers on clean conductors (such as those of Bruix et al.), hole barriers were 0.20 eV off (root mean square, and 0.64 at worst), and the change from one channel to another 0.13 eV off, while three monolayer transistors' electron barriers (Xing et al. and Liu et al.) were 0.16 to 0.63 eV under the calculated ones. The change from one contact to another is much less sure: in those spectra it was 0.23 eV off, no better than predicting no change (0.20), and in devices, mostly of thicker flakes that were calculated as one sheet, it was 0.34 eV off against 0.42, a gain that rests on one laboratory's series, with only 5 of 14 large calculated changes measured at half their size or more. One more measured contact gave no result, as its relaxation didn't settle. A later comparison, with one spectrum each of MoSSe, WSSe, PtTe₂, phosphorene, arsenene and PbI₂ (such as that of Sakano et al.), was worse: their hole barriers were 0.38 eV off (0.73 for phosphorene), and a change of channel 0.41 eV, against 0.73 for predicting none. Beyond those, only the dichalcogenides of Mo and W, PtSe₂, InSe and GaSe were compared. The other properties, the metallic compounds and most of the other contacts weren't.", "properties": {"electron barrier": {"bar": "missed, with an error of 0.23 eV in a change of contact in spectra, against 0.20 for predicting no change, though it met the bar in devices and, over all the spectra, for a change of channel", "least_change_taken_as_resolved": "0.45 eV"}, "hole barrier": {"bar": "missed, with an error of 0.23 eV in a change of contact in spectra, against 0.20 for predicting no change, though it met the bar in devices and, over all the spectra, for a change of channel", "least_change_taken_as_resolved": "0.45 eV"}}, "failed": {"a barrier's change between two contacts, against spectra": "an error in a change of 0.23 eV, against a bar of 0.40 and 0.20 for predicting no change, though it beat that against devices"}}, "limits": "This is an ideal, clean and static contact to an undoped sheet, unlike a metal that is evaporated straight onto one. The free sheet's edges are moved rigidly, which leaves out the contact's screening of the gap and the mixing of their states. Barriers read from transistors can be far lower. Only pure Fe, Co and Ni have spin, and no charge density wave is looked for, though a contact's free top layer can relax into one. The sheet can shift one thin slab's work function by up to about 0.3 eV.", "caution": "Some of these results are doubtful; see the notes after them.", "definitions": "The electron barrier is the sheet's conduction edge less the Fermi level, and the hole barrier the Fermi level less its valence edge. The spacing is between the two facing planes of atoms. The work of separation parts the two without letting either relax.", "free_sheet": {"structure": "1T", "lattice_A": [3.633, 3.633], "ionisation_energy_eV": 6.946, "electron_affinity_eV": 4.893}, "values": {"electron_barrier_eV": 0.423, "hole_barrier_eV": 1.631, "work_function_of_slab_underside_eV": 5.459, "vacuum_level_change_on_adding_sheet_eV": -0.333, "rigid_work_of_separation_J_per_m2": 1.36, "spacing_between_outer_planes_A": 2.28}, "cells": [{"contact_thickness": "5 planes", "contact_strains": [0.0056, 0.0056], "area_A2": 45.73, "weight": 0.5, "values": {"electron_barrier_eV": 0.428, "hole_barrier_eV": 1.625, "work_function_of_slab_underside_eV": 5.441, "vacuum_level_change_on_adding_sheet_eV": -0.309, "rigid_work_of_separation_J_per_m2": 1.359, "spacing_between_outer_planes_A": 2.28}, "largest_force_eV_per_A": 0.021, "structure_from_learned_potential": {"cell_A": [[7.266, 0.0, 0.0], [-3.633, 6.293, 0.0], [0.0, 0.0, 27.789]], "symbols": ["Hf", "S", "S", "Hf", "S", "S", "Hf", "S", "S", "Hf", "S", "S", "Os", "Os", "Os", "Os", "Os", "Os", "Os", "Os", "Os", "Os", "Os", "Os", "Os", "Os", "Os", "Os", "Os", "Os", "Os", "Os", "Os", "Os", "Os", "Os", "Os", "Os", "Os", "Os", "Os", "Os", "Os", "Os", "Os", "Os", "Os"], "positions_A": [[-0.518, 1.492, 19.54], [-0.493, 3.667, 20.789], [1.152, 2.554, 17.89], [-2.295, 4.61, 19.274], [-2.277, 6.678, 20.788], [-0.518, 5.685, 17.722], [3.07, 1.473, 19.269], [3.115, 3.588, 20.665], [4.994, 2.407, 17.891], [1.304, 4.688, 19.272], [1.22, 6.717, 20.787], [3.202, 5.807, 17.89], [-0.023, -0.034, 15.544], [2.608, 0.902, 15.514], [0.56, 2.692, 15.544], [-1.566, 4.504, 15.515], [5.174, 1.833, 15.544], [3.115, 3.595, 15.475], [1.035, 5.38, 15.516], [-0.519, 1.498, 13.44], [2.076, 2.397, 13.44], [0.0, 4.195, 13.44], [-2.076, 5.993, 13.44], [4.671, 3.296, 13.44], [2.595, 5.094, 13.44], [4.152, 0.599, 13.44], [0.0, 0.0, 11.262], [2.595, 0.899, 11.262], [0.519, 2.697, 11.262], [-1.557, 4.495, 11.262], [5.19, 1.798, 11.262], [3.114, 3.596, 11.262], [1.038, 5.394, 11.262], [-0.519, 1.498, 9.082], [2.076, 2.397, 9.082], [0.0, 4.195, 9.082], [-2.076, 5.993, 9.082], [4.671, 3.296, 9.082], [2.595, 5.094, 9.082], [4.152, 0.599, 9.082], [0.0, 0.0, 7.0], [2.595, 0.899, 7.0], [0.519, 2.697, 7.0], [-1.557, 4.495, 7.0], [5.19, 1.798, 7.0], [3.114, 3.596, 7.0], [1.038, 5.394, 7.0]]}, "structure_after_dft": {"cell_A": [[7.266, 0.0, 0.0], [-3.633, 6.293, 0.0], [0.0, 0.0, 27.789]], "symbols": ["Hf", "S", "S", "Hf", "S", "S", "Hf", "S", "S", "Hf", "S", "S", "Os", "Os", "Os", "Os", "Os", "Os", "Os", "Os", "Os", "Os", "Os", "Os", "Os", "Os", "Os", "Os", "Os", "Os", "Os", "Os", "Os", "Os", "Os", "Os", "Os", "Os", "Os", "Os", "Os", "Os", "Os", "Os", "Os", "Os", "Os"], "positions_A": [[-0.519, 1.495, 19.559], [-0.491, 3.696, 20.715], [1.11, 2.548, 17.844], [-2.296, 4.585, 19.178], [-2.26, 6.663, 20.715], [-0.52, 5.69, 17.587], [3.045, 1.488, 19.177], [3.114, 3.593, 20.574], [5.021, 2.38, 17.845], [1.326, 4.704, 19.177], [1.193, 6.711, 20.714], [3.211, 5.85, 17.844], [-0.029, -0.032, 15.512], [2.614, 0.9, 15.499], [0.561, 2.687, 15.512], [-1.567, 4.51, 15.5], [5.178, 1.839, 15.512], [3.114, 3.596, 15.462], [1.03, 5.377, 15.5], [-0.519, 1.498, 13.444], [2.076, 2.397, 13.444], [0.0, 4.195, 13.444], [-2.076, 5.993, 13.444], [4.671, 3.296, 13.444], [2.595, 5.094, 13.444], [4.152, 0.599, 13.444], [0.0, 0.0, 11.274], [2.595, 0.899, 11.274], [0.519, 2.697, 11.274], [-1.557, 4.495, 11.274], [5.19, 1.798, 11.274], [3.114, 3.596, 11.274], [1.038, 5.394, 11.274], [-0.519, 1.498, 9.105], [2.076, 2.397, 9.105], [0.0, 4.195, 9.105], [-2.076, 5.993, 9.105], [4.671, 3.296, 9.105], [2.595, 5.094, 9.105], [4.152, 0.599, 9.105], [0.0, 0.0, 7.051], [2.595, 0.899, 7.051], [0.519, 2.697, 7.051], [-1.557, 4.495, 7.051], [5.19, 1.798, 7.051], [3.114, 3.596, 7.051], [1.038, 5.394, 7.051]]}}, {"contact_thickness": "6 planes", "contact_strains": [0.0056, 0.0056], "area_A2": 45.73, "weight": 0.5, "values": {"electron_barrier_eV": 0.417, "hole_barrier_eV": 1.636, "work_function_of_slab_underside_eV": 5.477, "vacuum_level_change_on_adding_sheet_eV": -0.358, "rigid_work_of_separation_J_per_m2": 1.361, "spacing_between_outer_planes_A": 2.28}, "largest_force_eV_per_A": 0.018, "structure_from_learned_potential": {"cell_A": [[7.266, 0.0, 0.0], [-3.633, 6.293, 0.0], [0.0, 0.0, 29.951]], "symbols": ["Hf", "S", "S", "Hf", "S", "S", "Hf", "S", "S", "Hf", "S", "S", "Os", "Os", "Os", "Os", "Os", "Os", "Os", "Os", "Os", "Os", "Os", "Os", "Os", "Os", "Os", "Os", "Os", "Os", "Os", "Os", "Os", "Os", "Os", "Os", "Os", "Os", "Os", "Os", "Os", "Os", "Os", "Os", "Os", "Os", "Os", "Os", "Os", "Os", "Os", "Os", "Os", "Os"], "positions_A": [[-0.518, 1.492, 21.703], [-0.493, 3.666, 22.951], [1.151, 2.555, 20.051], [-2.295, 4.61, 21.436], [-2.276, 6.678, 22.95], [-0.518, 5.685, 19.884], [3.07, 1.474, 21.429], [3.116, 3.588, 22.827], [4.995, 2.407, 20.053], [1.305, 4.688, 21.434], [1.219, 6.717, 22.948], [3.203, 5.806, 20.052], [-0.023, -0.034, 17.705], [2.608, 0.903, 17.675], [0.561, 2.692, 17.705], [-1.566, 4.504, 17.676], [5.174, 1.833, 17.705], [3.115, 3.595, 17.636], [1.036, 5.38, 17.677], [-0.519, 1.498, 15.602], [2.076, 2.397, 15.602], [0.0, 4.195, 15.602], [-2.076, 5.993, 15.602], [4.671, 3.296, 15.602], [2.595, 5.094, 15.602], [4.152, 0.599, 15.602], [0.0, 0.0, 13.42], [2.595, 0.899, 13.42], [0.519, 2.697, 13.42], [-1.557, 4.495, 13.42], [5.19, 1.798, 13.42], [3.114, 3.596, 13.42], [1.038, 5.394, 13.42], [-0.519, 1.498, 11.265], [2.076, 2.397, 11.265], [0.0, 4.195, 11.265], [-2.076, 5.993, 11.265], [4.671, 3.296, 11.265], [2.595, 5.094, 11.265], [4.152, 0.599, 11.265], [0.0, 0.0, 9.082], [2.595, 0.899, 9.082], [0.519, 2.697, 9.082], [-1.557, 4.495, 9.082], [5.19, 1.798, 9.082], [3.114, 3.596, 9.082], [1.038, 5.394, 9.082], [-0.519, 1.498, 7.0], [2.076, 2.397, 7.0], [0.0, 4.195, 7.0], [-2.076, 5.993, 7.0], [4.671, 3.296, 7.0], [2.595, 5.094, 7.0], [4.152, 0.599, 7.0]]}, "structure_after_dft": {"cell_A": [[7.266, 0.0, 0.0], [-3.633, 6.293, 0.0], [0.0, 0.0, 29.951]], "symbols": ["Hf", "S", "S", "Hf", "S", "S", "Hf", "S", "S", "Hf", "S", "S", "Os", "Os", "Os", "Os", "Os", "Os", "Os", "Os", "Os", "Os", "Os", "Os", "Os", "Os", "Os", "Os", "Os", "Os", "Os", "Os", "Os", "Os", "Os", "Os", "Os", "Os", "Os", "Os", "Os", "Os", "Os", "Os", "Os", "Os", "Os", "Os", "Os", "Os", "Os", "Os", "Os", "Os"], "positions_A": [[-0.519, 1.496, 21.709], [-0.491, 3.696, 22.865], [1.108, 2.552, 19.994], [-2.293, 4.59, 21.326], [-2.261, 6.665, 22.865], [-0.519, 5.692, 19.737], [3.047, 1.487, 21.326], [3.114, 3.594, 22.721], [5.02, 2.378, 19.994], [1.322, 4.706, 21.326], [1.195, 6.714, 22.865], [3.215, 5.852, 19.993], [-0.031, -0.028, 17.659], [2.612, 0.898, 17.651], [0.558, 2.684, 17.66], [-1.565, 4.51, 17.651], [5.182, 1.839, 17.66], [3.114, 3.596, 17.616], [1.028, 5.379, 17.651], [-0.519, 1.498, 15.59], [2.076, 2.397, 15.59], [0.0, 4.195, 15.59], [-2.076, 5.993, 15.59], [4.671, 3.296, 15.59], [2.595, 5.094, 15.59], [4.152, 0.599, 15.59], [0.0, 0.0, 13.449], [2.595, 0.899, 13.449], [0.519, 2.697, 13.449], [-1.557, 4.495, 13.449], [5.19, 1.798, 13.449], [3.114, 3.596, 13.449], [1.038, 5.394, 13.449], [-0.519, 1.498, 11.264], [2.076, 2.397, 11.264], [0.0, 4.195, 11.264], [-2.076, 5.993, 11.264], [4.671, 3.296, 11.264], [2.595, 5.094, 11.264], [4.152, 0.599, 11.264], [0.0, 0.0, 9.125], [2.595, 0.899, 9.125], [0.519, 2.697, 9.125], [-1.557, 4.495, 9.125], [5.19, 1.798, 9.125], [3.114, 3.596, 9.125], [1.038, 5.394, 9.125], [-0.519, 1.498, 7.064], [2.076, 2.397, 7.064], [0.0, 4.195, 7.064], [-2.076, 5.993, 7.064], [4.671, 3.296, 7.064], [2.595, 5.094, 7.064], [4.152, 0.599, 7.064]]}}], "notes_on_the_results": {"notes": ["the sheet is chemically bound, by over 1 J/m², so mixed states may lie in its gap, and the barriers only say where the free sheet's edges would lie"]}, "run_times": ["starting structure from the learned potential PET-MAD, 2 runs (47 to 54 atoms): 34 to 36 s each on 16 vCPUs (Intel Xeon).", "r²SCAN+rVV10 relaxation in our DFT code, 2 runs (47 to 54 atoms): 170 to 275 s each on 16 vCPUs (AMD EPYC).", "r²SCAN+rVV10 single point in our DFT code, 2 runs (47 to 54 atoms): 187 to 306 s each on 16 vCPUs (AMD EPYC, Intel Xeon).", "r²SCAN+rVV10 single points on the whole and its two parts in our DFT code, 2 runs (47 to 54 atoms): 79 to 81 s each on 16 vCPUs (AMD EPYC)."]}